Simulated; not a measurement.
{"formula": "IrSe2", "space_group": "Pnma", "property": "band gap under pressure", "method": {"name": "r²SCAN, from cells of slightly less and more volume with the shape and atoms relaxed, at 0 K", "program": "our DFT code", "known_error": "In our tests of r²SCAN on nine mostly stiff crystals without moments, the gap's dE/d ln V was on average 1.0 eV from the measured one and its dE/dP 7 meV per GPa, though a soft crystal's error per GPa can be many times that."}, "notes": ["The slopes leave out spin–orbit coupling, which can change them."], "caution": "Some of these results are doubtful; see the notes after them.", "values": {"gap_slope_with_pressure_meV_per_GPa": 9.4, "gap_slope_with_log_volume_eV": -1.1, "least_direct_gap_slope_with_log_volume_eV": -0.73, "hydrostatic_bulk_modulus_GPa": 117}, "structure": {"cell": {"a": 21.147, "b": 3.762, "c": 5.98}, "sites": [["Ir", "4c", 0.0764, 0.25, 0.0692], ["Ir", "4c", 0.3048, 0.25, 0.057], ["Se", "4c", 0.1223, 0.25, 0.4501], ["Se", "4c", 0.2617, 0.25, 0.6814], ["Se", "4c", 0.3614, 0.25, 0.4264], ["Se", "4c", 0.491, 0.25, 0.7236]], "relaxed_in": "r²SCAN", "starting_structure": "a measured one from the Crystallography Open Database"}, "ground_state": {"method": "r²SCAN", "program": "our DFT code", "energy_above_hull_meV_per_atom": 0, "band_gap_eV": 0.24, "band_gap_with_spin_orbit_eV": 0.24, "magnetic_order": "none"}, "notes_on_the_results": {"notes": ["With 1% less and more volume (steps of 0.01 in ln V), and the shape and atoms relaxed, the pressure changes by +1.20 and −1.13 GPa, which is a bulk modulus of 117 GPa. Each 1% of volume changes a by 0.38%, b by 0.27% and c by 0.36%.", "The r²SCAN gap changes by +11 meV when squeezed and by −11 meV when stretched, so dE/d ln V is −1.10 eV and dE/dP is 9.4 meV per GPa.", "The least direct gap changes by +7 meV when squeezed and by −8 meV when stretched, so its dE/d ln V is −0.73 eV and its dE/dP is 6.3 meV per GPa.", "A slope of under 1 eV in the volume is within the method's error, so even its sign is unsure.", "The remaining notes are on the crystal's structure and ground state.", "Only estimates put some other structures of this formula higher, so one may still be lower. They rest partly on a stored DFT result in VASP's r²SCAN, shifted by a fit to the scale of our DFT code's r²SCAN, and partly on a structure that a learned potential relaxed, and DFT didn't.", "In r²SCAN, a gap as narrow as this crystal's is often half the real one, or less."]}, "run_times": {"this_property": ["Our DFT code, r²SCAN relaxation in a fixed cell, 6 runs (24 atoms, 80 k-points): from 17 s (1 step) to 54 s (5 steps) on 16 vCPUs (AMD EPYC), summing to 3.7 min.", "Our DFT code, r²SCAN single point with band energies, 3 runs (24 atoms, 48 k-points, bands at 85 k-points): 36 to 39 s each on 16 vCPUs (AMD EPYC), summing to 1.9 min.", "Together these used 89 vCPU-minutes."]}}